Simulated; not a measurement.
{"formula": "Sr2RuO5", "space_group": "Pnma", "property": "infrared spectrum", "method": {"name": "PBEsol+U (U = 3.5 eV on Ru), from the harmonic vibrations at Γ and the Born charges", "program": "dft", "known_error": "In our tests of r²SCAN on 200 measured infrared and Raman lines of 41 crystals, half of the frequencies were within 1.6% and nine in ten within 7%, soft ones worst, but no intensity was compared with a measurement; none of those tests was on a magnet or was in PBEsol+U."}, "notes": ["By symmetry, the optical modes are 13Ag + 8B1g + 13B2g + 8B3g, seen in Raman spectra alone; 15B1u + 10B2u + 15B3u, seen in infrared spectra alone; and 11Au, seen in neither.", "Only a few kinds of bond are examined in naming a mode's motion, so it may also stretch others.", "The magnetic order has less symmetry than the atoms, and the modes are averaged over its domains, so any splitting that it causes is left out.", "The lines are at their harmonic, transverse frequencies, and a negative one is imaginary. Stability away from Γ wasn't calculated. Intensities are areas, averaged over directions and for a mole of the formula as it's written. A relative one has the largest as 100, and is null where symmetry forbids the line. Brackets give the direction of the field that is absorbed. Only the main shares of the kinetic energy are given.", "The remaining notes are on the crystal's structure and ground state.", "r²SCAN can choose the wrong magnetic order, or give one to a crystal that really has none."], "caution": "Some of these results are doubtful; see the notes after them.", "values": {"infrared_active_lines": 40, "strongest_line_cm-1": null, "as_calculated_for_the_unstable_structure": {"strongest_line_cm-1": 557, "its_intensity_km_per_mol": 1414, "total_intensity_km_per_mol": 9289, "highest_polar_longitudinal_frequency_cm-1": 740, "lines": [{"frequency_cm-1": -132, "symmetry": "Au", "relative_intensity": null, "raman_active": false, "kinetic_energy": "O 77%, Ru 15%"}, {"frequency_cm-1": -129, "symmetry": "B2u (∥ b)", "relative_intensity": 96, "raman_active": false, "kinetic_energy": "O 85%"}, {"frequency_cm-1": -43, "symmetry": "Au", "relative_intensity": null, "raman_active": false, "kinetic_energy": "O 89%"}, {"frequency_cm-1": 42, "symmetry": "B2u (∥ b)", "relative_intensity": 4, "raman_active": false, "kinetic_energy": "O 94%"}, {"frequency_cm-1": 57, "symmetry": "B1u (∥ c)", "relative_intensity": 0, "raman_active": false, "kinetic_energy": "Sr 54%, Ru 26%, O 20%"}, {"frequency_cm-1": 69, "symmetry": "Ag", "relative_intensity": null, "raman_active": true, "kinetic_energy": "Sr 81%"}, {"frequency_cm-1": 69, "symmetry": "B2g", "relative_intensity": null, "raman_active": true, "kinetic_energy": "Sr 67%, O 18%, Ru 15%"}, {"frequency_cm-1": 73, "symmetry": "Au", "relative_intensity": null, "raman_active": false, "kinetic_energy": "O 41%, Sr 30%, Ru 29%"}, {"frequency_cm-1": 76, "symmetry": "B3g", "relative_intensity": null, "raman_active": true, "kinetic_energy": "Sr 79%"}, {"frequency_cm-1": 78, "symmetry": "B1g", "relative_intensity": null, "raman_active": true, "kinetic_energy": "Sr 83%"}, {"frequency_cm-1": 83, "symmetry": "B3u (∥ a)", "relative_intensity": 2, "raman_active": false, "kinetic_energy": "Sr 95%"}, {"frequency_cm-1": 87, "symmetry": "Ag", "relative_intensity": null, "raman_active": true, "kinetic_energy": "Sr 97%"}, {"frequency_cm-1": 92, "symmetry": "B3u (∥ a)", "relative_intensity": 2, "raman_active": false, "kinetic_energy": "Sr 61%, O 33%"}, {"frequency_cm-1": 95, "symmetry": "Au", "relative_intensity": null, "raman_active": false, "kinetic_energy": "Sr 77%, O 21%"}, {"frequency_cm-1": 95, "symmetry": "B1g", "relative_intensity": null, "raman_active": true, "kinetic_energy": "Sr 98%"}, {"frequency_cm-1": 96, "symmetry": "B3g", "relative_intensity": null, "raman_active": true, "kinetic_energy": "Sr 64%, O 33%"}, {"frequency_cm-1": 97, "symmetry": "B1u (∥ c)", "relative_intensity": 0, "raman_active": false, "kinetic_energy": "Sr 46%, O 39%, Ru 15%"}, {"frequency_cm-1": 104, "symmetry": "B2g", "relative_intensity": null, "raman_active": true, "kinetic_energy": "Sr 79%"}, {"frequency_cm-1": 111, "symmetry": "B2u (∥ b)", "relative_intensity": 36, "raman_active": false, "kinetic_energy": "O 63%, Sr 32%"}, {"frequency_cm-1": 117, "symmetry": "B3u (∥ a)", "relative_intensity": 10, "raman_active": false, "kinetic_energy": "Sr 57%, O 29%"}, {"frequency_cm-1": 125, "symmetry": "Au", "relative_intensity": null, "raman_active": false, "kinetic_energy": "O 54%, Sr 40%"}, {"frequency_cm-1": 127, "symmetry": "Ag", "relative_intensity": null, "raman_active": true, "kinetic_energy": "Sr 87%"}, {"frequency_cm-1": 127, "symmetry": "B1u (∥ c)", "relative_intensity": 5, "raman_active": false, "kinetic_energy": "Sr 80%"}, {"frequency_cm-1": 128, "symmetry": "B2g", "relative_intensity": null, "raman_active": true, "kinetic_energy": "Sr 72%"}, {"frequency_cm-1": 128, "symmetry": "B3g", "relative_intensity": null, "raman_active": true, "kinetic_energy": "O 53%, Sr 33%"}, {"frequency_cm-1": 136, "symmetry": "Ag", "relative_intensity": null, "raman_active": true, "kinetic_energy": "Sr 75%"}, {"frequency_cm-1": 137, "symmetry": "B1g", "relative_intensity": null, "raman_active": true, "kinetic_energy": "O 73%, Ru 27%"}, {"frequency_cm-1": 142, "symmetry": "B2u (∥ b)", "relative_intensity": 0, "raman_active": false, "kinetic_energy": "Sr 81%, O 15%"}, {"frequency_cm-1": 142, "symmetry": "B3u (∥ a)", "relative_intensity": 0, "raman_active": false, "kinetic_energy": "Sr 64%, O 22%"}, {"frequency_cm-1": 150, "symmetry": "B1u (∥ c)", "relative_intensity": 2, "raman_active": false, "kinetic_energy": "Sr 59%, O 25%, Ru 16%"}, {"frequency_cm-1": 151, "symmetry": "Ag", "relative_intensity": null, "raman_active": true, "kinetic_energy": "O 44%, Ru 32%, Sr 25%"}, {"frequency_cm-1": 156, "symmetry": "B3u (∥ a)", "relative_intensity": 2, "raman_active": false, "kinetic_energy": "Ru 66%, O 25%"}, {"frequency_cm-1": 158, "symmetry": "B1u (∥ c)", "relative_intensity": 9, "raman_active": false, "kinetic_energy": "O 57%, Sr 26%, Ru 16%"}, {"frequency_cm-1": 159, "symmetry": "B3u (∥ a)", "relative_intensity": 3, "raman_active": false, "kinetic_energy": "Sr 51%, O 45%"}, {"frequency_cm-1": 160, "symmetry": "B2g", "relative_intensity": null, "raman_active": true, "kinetic_energy": "Sr 87%"}, {"frequency_cm-1": 163, "symmetry": "Au", "relative_intensity": null, "raman_active": false, "kinetic_energy": "O 42%, Sr 35%, Ru 23%"}, {"frequency_cm-1": 166, "symmetry": "B2g", "relative_intensity": null, "raman_active": true, "kinetic_energy": "Sr 54%, Ru 26%, O 21%"}, {"frequency_cm-1": 171, "symmetry": "B2u (∥ b)", "relative_intensity": 6, "raman_active": false, "kinetic_energy": "O 48%, Ru 32%, Sr 20%"}, {"frequency_cm-1": 177, "symmetry": "B1g", "relative_intensity": null, "raman_active": true, "kinetic_energy": "O 93%"}, {"frequency_cm-1": 183, "symmetry": "B1u (∥ c)", "relative_intensity": 10, "raman_active": false, "kinetic_energy": "Sr 72%"}, {"frequency_cm-1": 185, "symmetry": "B3g", "relative_intensity": null, "raman_active": true, "kinetic_energy": "O 90%"}, {"frequency_cm-1": 210, "symmetry": "B3g", "relative_intensity": null, "raman_active": true, "kinetic_energy": "O 59%, Ru 30%"}, {"frequency_cm-1": 217, "symmetry": "Ag", "relative_intensity": null, "raman_active": true, "kinetic_energy": "Ru 47%, Sr 28%, O 24%"}, {"frequency_cm-1": 219, "symmetry": "B2g", "relative_intensity": null, "raman_active": true, "kinetic_energy": "Ru 43%, Sr 32%, O 26%"}, {"frequency_cm-1": 234, "symmetry": "Au", "relative_intensity": null, "raman_active": false, "kinetic_energy": "O 90%"}, {"frequency_cm-1": 236, "symmetry": "B2u (∥ b)", "relative_intensity": 13, "raman_active": false, "kinetic_energy": "O 86%"}, {"frequency_cm-1": 257, "symmetry": "B1g", "relative_intensity": null, "raman_active": true, "kinetic_energy": "O 96%"}, {"frequency_cm-1": 282, "symmetry": "Ag", "relative_intensity": null, "raman_active": true, "kinetic_energy": "O 75%, Ru 23%"}, {"frequency_cm-1": 283, "symmetry": "B3u (∥ a)", "relative_intensity": 0, "raman_active": false, "kinetic_energy": "O 91%"}, {"frequency_cm-1": 285, "symmetry": "B1u (∥ c)", "relative_intensity": 17, "raman_active": false, "kinetic_energy": "O 87%"}, {"frequency_cm-1": 287, "symmetry": "B1g", "relative_intensity": null, "raman_active": true, "kinetic_energy": "Ru 44%, O 41%"}, {"frequency_cm-1": 287, "symmetry": "Au", "relative_intensity": null, "raman_active": false, "kinetic_energy": "O 89%"}, {"frequency_cm-1": 293, "symmetry": "B2g", "relative_intensity": null, "raman_active": true, "kinetic_energy": "O 56%, Ru 41%"}, {"frequency_cm-1": 293, "symmetry": "B3g", "relative_intensity": null, "raman_active": true, "kinetic_energy": "O 64%, Ru 34%"}, {"frequency_cm-1": 295, "symmetry": "B2u (∥ b)", "relative_intensity": 31, "raman_active": false, "kinetic_energy": "O 92%"}, {"frequency_cm-1": 304, "symmetry": "Ag", "relative_intensity": null, "raman_active": true, "kinetic_energy": "O 78%, Ru 21%"}, {"frequency_cm-1": 317, "symmetry": "B3g", "relative_intensity": null, "raman_active": true, "kinetic_energy": "O 97%"}, {"frequency_cm-1": 321, "symmetry": "B1u (∥ c)", "relative_intensity": 26, "raman_active": false, "kinetic_energy": "O 78%, Ru 18%"}, {"frequency_cm-1": 324, "symmetry": "B1g", "relative_intensity": null, "raman_active": true, "kinetic_energy": "O 99%"}, {"frequency_cm-1": 333, "symmetry": "B1u (∥ c)", "relative_intensity": 4, "raman_active": false, "kinetic_energy": "O 80%, Ru 15%"}, {"frequency_cm-1": 334, "symmetry": "B3u (∥ a)", "relative_intensity": 37, "raman_active": false, "kinetic_energy": "O 77%, Ru 19%"}, {"frequency_cm-1": 338, "symmetry": "B2g", "relative_intensity": null, "raman_active": true, "kinetic_energy": "O 97%"}, {"frequency_cm-1": 348, "symmetry": "B3u (∥ a)", "relative_intensity": 13, "raman_active": false, "kinetic_energy": "O 91%"}, {"frequency_cm-1": 379, "symmetry": "Ag", "relative_intensity": null, "raman_active": true, "kinetic_energy": "O 94%"}, {"frequency_cm-1": 385, "symmetry": "B2g", "relative_intensity": null, "raman_active": true, "kinetic_energy": "O 89%"}, {"frequency_cm-1": 399, "symmetry": "B3u (∥ a)", "relative_intensity": 7, "raman_active": false, "kinetic_energy": "O 96%"}, {"frequency_cm-1": 400, "symmetry": "Au", "relative_intensity": null, "raman_active": false, "kinetic_energy": "O 100%"}, {"frequency_cm-1": 403, "symmetry": "B2u (∥ b)", "relative_intensity": 0, "raman_active": false, "kinetic_energy": "O 100%"}, {"frequency_cm-1": 406, "symmetry": "Ag", "relative_intensity": null, "raman_active": true, "kinetic_energy": "O 90%"}, {"frequency_cm-1": 406, "symmetry": "B2g", "relative_intensity": null, "raman_active": true, "kinetic_energy": "O 92%"}, {"frequency_cm-1": 409, "symmetry": "B1u (∥ c)", "relative_intensity": 0, "raman_active": false, "kinetic_energy": "O 97%"}, {"frequency_cm-1": 443, "symmetry": "B3u (∥ a)", "relative_intensity": 3, "raman_active": false, "kinetic_energy": "O 95%"}, {"frequency_cm-1": 445, "symmetry": "B1u (∥ c)", "relative_intensity": 10, "raman_active": false, "kinetic_energy": "O 92%"}, {"frequency_cm-1": 513, "symmetry": "Au", "relative_intensity": null, "raman_active": false, "kinetic_energy": "O 100%", "motion": "stretches Ru–O"}, {"frequency_cm-1": 522, "symmetry": "B2u (∥ b)", "relative_intensity": 17, "raman_active": false, "kinetic_energy": "O 100%", "motion": "stretches Ru–O"}, {"frequency_cm-1": 543, "symmetry": "B1u (∥ c)", "relative_intensity": 5, "raman_active": false, "kinetic_energy": "O 99%", "motion": "stretches Ru–O"}, {"frequency_cm-1": 545, "symmetry": "Au", "relative_intensity": null, "raman_active": false, "kinetic_energy": "O 97%", "motion": "stretches Ru–O"}, {"frequency_cm-1": 545, "symmetry": "B3u (∥ a)", "relative_intensity": 39, "raman_active": false, "kinetic_energy": "O 99%", "motion": "stretches Ru–O"}, {"frequency_cm-1": 557, "symmetry": "B2u (∥ b)", "relative_intensity": 100, "raman_active": false, "kinetic_energy": "O 94%", "motion": "stretches Ru–O"}, {"frequency_cm-1": 579, "symmetry": "Ag", "relative_intensity": null, "raman_active": true, "kinetic_energy": "O 88%", "motion": "stretches Ru–O"}, {"frequency_cm-1": 581, "symmetry": "B2g", "relative_intensity": null, "raman_active": true, "kinetic_energy": "O 88%", "motion": "stretches Ru–O"}, {"frequency_cm-1": 587, "symmetry": "B3g", "relative_intensity": null, "raman_active": true, "kinetic_energy": "O 91%", "motion": "stretches Ru–O"}, {"frequency_cm-1": 596, "symmetry": "B1g", "relative_intensity": null, "raman_active": true, "kinetic_energy": "O 89%", "motion": "stretches Ru–O"}, {"frequency_cm-1": 613, "symmetry": "B1u (∥ c)", "relative_intensity": 85, "raman_active": false, "kinetic_energy": "O 87%", "motion": "stretches Ru–O"}, {"frequency_cm-1": 638, "symmetry": "Ag", "relative_intensity": null, "raman_active": true, "kinetic_energy": "O 86%", "motion": "stretches Ru–O"}, {"frequency_cm-1": 645, "symmetry": "B3u (∥ a)", "relative_intensity": 44, "raman_active": false, "kinetic_energy": "O 86%", "motion": "stretches Ru–O"}, {"frequency_cm-1": 648, "symmetry": "B2g", "relative_intensity": null, "raman_active": true, "kinetic_energy": "O 92%", "motion": "stretches Ru–O"}, {"frequency_cm-1": 675, "symmetry": "B1u (∥ c)", "relative_intensity": 1, "raman_active": false, "kinetic_energy": "O 89%", "motion": "stretches Ru–O"}, {"frequency_cm-1": 691, "symmetry": "B3u (∥ a)", "relative_intensity": 16, "raman_active": false, "kinetic_energy": "O 88%", "motion": "stretches Ru–O"}, {"frequency_cm-1": 712, "symmetry": "B1u (∥ c)", "relative_intensity": 2, "raman_active": false, "kinetic_energy": "O 99%", "motion": "stretches Ru–O"}, {"frequency_cm-1": 716, "symmetry": "B2g", "relative_intensity": null, "raman_active": true, "kinetic_energy": "O 88%", "motion": "stretches Ru–O"}, {"frequency_cm-1": 730, "symmetry": "Ag", "relative_intensity": null, "raman_active": true, "kinetic_energy": "O 94%", "motion": "stretches Ru–O"}, {"frequency_cm-1": 740, "symmetry": "B3u (∥ a)", "relative_intensity": 0, "raman_active": false, "kinetic_energy": "O 96%", "motion": "stretches Ru–O"}]}}, "structure": {"cell": {"a": 7.058, "b": 5.542, "c": 10.857}, "sites": [["Sr", "4c", 0.0351, 0.25, 0.2062], ["Sr", "4c", 0.3136, 0.25, 0.9167], ["Ru", "4c", 0.3091, 0.25, 0.5638], ["O", "4a", 0, 0, 0], ["O", "4c", 0.2266, 0.25, 0.3971], ["O", "4c", 0.4657, 0.25, 0.6987], ["O", "8d", 0.1504, 0.0056, 0.6144]], "relaxed_in": "r²SCAN", "starting_structure": "a calculated one from the Alexandria database"}, "ground_state": {"method": "r²SCAN", "program": "dft", "energy_above_hull_meV_per_atom": 14, "magnetic_order": "antiferromagnetic"}, "notes_on_the_results": {"notes": ["In r²SCAN the gap is under 0.3 eV, so the crystal was relaxed again in PBEsol+U, with a U of 3.5 eV on Ru. These results are for that crystal, and the structure that is given is the one from which it began. The new cell is 2.0% smaller, and its gap on the k-mesh is 0.33 eV.", "The second strongest line, at 129i cm⁻¹, is 96% as strong as the strongest, so a small error could make them change places. No line or strength counts as a value, since the structure is unstable.", "The Born charges, as means over directions and each element's atoms, are 2.79 for Sr, 6.72 for Ru and −2.46 for O. A line's dipole needn't follow from the mean Born charges, since their principal values run from 2.17 to 3.50 for Sr, from 4.59 to 9.06 for Ru and from −6.07 to −1.09 for O.", "An imaginary frequency means that in PBEsol+U the crystal would distort along that vibration. Moving the atoms along the vibration at 132i cm⁻¹ would lower the space group to P2_12_12_1.", "The remaining notes are on the crystal's structure and ground state.", "In its magnetic order, a distortion shifts atoms by up to 0.01 Å, which is averaged out in the structure that is given.", "Without a U, the gap in r²SCAN of a compound with moments on an open d shell can be several times too narrow.", "The ground state leaves out spin–orbit coupling, which is strong on Ru, and can change or remove the moments, and with them the order and any gap."]}, "run_times": {"this_property": ["PBEsol+U single point, 8 runs (64 atoms, spin-polarised): from 17 s (12 k-points) to 60 s (64 k-points) on 16 vCPUs (AMD EPYC), summing to 4.1 min.", "PBEsol+U search for the lowest filling of the orbitals (64 atoms, 4 k-points, spin-polarised, light settings): 2.2 min on 16 vCPUs (AMD EPYC).", "PBEsol+U relaxation (64 atoms, 24 k-points, spin-polarised, 7 steps): 48 s on 16 vCPUs (AMD EPYC).", "PBEsol+U single point with band energies, 2 runs (64 atoms, 54 k-points, spin-polarised): 76 s (bands at 26 k-points) and 2.6 min (bands at 72 k-points) on 16 vCPUs.", "PBEsol+U DFPT Γ-point phonons, permittivity and Born charges with their ground state (64 atoms, 54 k-points, further k-points of its own for the field's response, spin-polarised): 2.5 h on 16 vCPUs (AMD EPYC).", "Together these used 44 vCPU-hours."]}}